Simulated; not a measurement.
{"formula": "Fe2TaAl", "space_group": "Fm-3m", "property": "dielectric response", "method": {"name": "r²SCAN perturbation theory, at 0 K", "program": "dft", "known_error": "In our tests against measurements, in r²SCAN, electronic permittivities over 5, in transition metals' compounds, were typically 16% too high (12 crystals), and static ones over 40 were from 6 to 130% too high, the largest worst (8, mostly measured at room temperature)."}, "notes": ["In our tests on crystals that have gaps under 1.5 eV and no Pb or Bi, the electronic permittivity was up to 40% off.", "The indices and the reflectance, at normal incidence, hold well below the gap and above the vibrations, and the polarisability is by Clausius and Mossotti's relation.", "The listed frequencies are harmonic, at Γ and transverse, with each degenerate set given once. Stability away from Γ wasn't calculated.", "The values leave out spin–orbit coupling.", "The remaining notes are on the crystal's structure and ground state.", "In an intermetallic compound, boride, carbide or silicide of a transition metal, the gap in r²SCAN can be too wide as well as too narrow."], "caution": "Some of these results are doubtful; see the notes after them.", "values": {"static_permittivity": 48.8, "electronic_permittivity": 27.4, "ionic_permittivity": 21.4, "refractive_index": 5.24, "principal_refractive_indices": [5.237, 5.237, 5.237], "birefringence": 0.0, "reflectance_below_the_gap": 0.462, "electronic_polarisability_Å3_per_formula_unit": 10.8, "static_permittivity_tensor": [[48.8, 0, 0], [0, 48.8, 0], [0, 0, 48.8]], "electronic_permittivity_tensor": [[27.4, 0, 0], [0, 27.4, 0], [0, 0, 27.4]], "born_charges_e": [{"site": "Fe", "mean": -4.95}, {"site": "Ta", "mean": 6.96}, {"site": "Al", "mean": 2.93}], "infrared_active_frequencies_cm-1": [223, 349], "permittivity_that_each_adds": [16.4, 5.01], "other_optical_frequencies_cm-1": [311], "highest_polar_longitudinal_frequency_cm-1": 392}, "structure": {"cell": {"a": 5.865}, "sites": [["Fe", "8c", 0.25, 0.25, 0.25], ["Ta", "4a", 0, 0, 0], ["Al", "4b", 0.5, 0.5, 0.5]], "relaxed_in": "r²SCAN", "starting_structure": "a calculated one from the Open Quantum Materials Database"}, "ground_state": {"method": "r²SCAN", "program": "dft", "energy_above_hull_meV_per_atom": 0, "magnetic_order": "none"}, "notes_on_the_results": {"notes": ["The k-mesh may be coarse for the vibrations. It wasn't refined further, since a small error in their forces would change the static permittivity by under 4%.", "The least direct gap is only 0.77 eV in r²SCAN, whose gaps are usually too narrow, so the electronic permittivity and the figures that grow with it may be too large. In our tests r²SCAN's ε∞ was 7% above measurement in GaAs, but 29% in Cu₂O, whose band edge has d states.", "Of the 21.4 that the ions add to the mean permittivity, 16.4 comes from the vibration at 223 cm⁻¹ (kinetic energy 54% Fe and 42% Ta) and 5.01 from that at 349 cm⁻¹ (88% Al and 11% Fe). The polar vibrations' mean frequency, weighted by what each adds and taken over inverse squares, is 240 cm⁻¹.", "The lowest optical vibration's kinetic energy is 54% Fe and 42% Ta, and the highest one's 88% Al and 11% Fe.", "The structure's symmetry forbids piezoelectricity."]}, "run_times": {"this_property": ["r²SCAN DFPT Γ-point phonons, permittivity and Born charges with their ground state (4 atoms, 9×9×9 k-mesh, further k-points of its own for the field's response): 47 s on 4 vCPUs (Intel Xeon)."]}}